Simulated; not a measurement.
{"material": "amorphous SiO₂/largely crystalline HfO₂ with an oxide layer of Be, at 10.9×10¹⁴ cations/cm²", "family": "thinner and thicker dipole layers between amorphous silica and largely crystalline hafnia", "design": {"dopant": "Be", "codopant": null, "share": 50, "cations": 12}, "added_cations_1e14_per_cm2": {"Be": 10.88}, "method": "Learned potentials made this structure. NEP89 quenched the two films, and PET-MAD relaxed them, and then, with every mass set to 25 u, melted the middle of the stack at 5000 K, held it at 3200 K for 4.5 ps, cooled it to 1400 K in 9 ps and then to 100 K, and relaxed it. r²SCAN at 500 eV (PAW, Γ point, dipole correction) then relaxed it for up to 12 steps, towards 0.12 eV/Å. Atoms tagged 0 stayed where the potentials put them, and those tagged 2 moved as one body. The undoped stacks' and crystalline oxides' values were calculated beforehand in the DFT code, with the same PAW files. A threshold shift is the vacuum step of a blank, which is the same stack with a layer of HfO₂, less this stack's. The blank's layer has as many cations as this one. What HSE06 adds to the blank is taken from a blank with eight. No cell was tested for whether bonds still join the silica to the hafnia.", "check_against_measurements": "At this dose the method failed its check. With La, Al and Y, mean shifts from the blank were 0.37 V off, where predicting no shift gives 0.29, though the three came out in the measured order. From the stack with no layer, which wasn't the check's zero, they were 0.20 V off. The measured values were interpolated or scaled from other doses, and the other elements and quantities are unchecked at this one. No measured shift was compared for Be.", "limits": "There is no silicon channel, gate metal or fixed charge, and the layer was put at the interface by hand. The potentials have no explicit long-range electrostatics. PET-MAD's energies favour large dipoles more than r²SCAN's do, so it probably exaggerates differences between layers. The slab's free faces can set its gap. The melt's height is fixed by an assumed volume for each oxide, which the added thickness mostly repeats.", "note": "This is one small glass. Its step scatters from glass to glass by 0.6 to 1.2 V, depending on the layer, so only the mean of many is a prediction. A state's shares are as the DFT code divides it among the atoms, and another division would give other shares.", "zero_of_the_shifts": "The blank only adds HfO₂ to HfO₂, which should shift nothing, yet its vacuum step lies 0.41 ± 0.05 V from that of the stack with no layer, for an unknown cause. So the zero of these shifts is unsure by about that much, and those from the blank were mostly more negative than the measured ones. This layer's mean shift is negative from the blank and positive from the stack with no layer, so the calculation doesn't show which way it moves a threshold.", "threshold_shift_of_all_cells_V": {"mean": -0.054, "standard_error": 0.084, "cells": 128, "mean_from_the_stack_with_no_layer": 0.356}, "r2SCAN": {"vacuum_step_hafnia_less_silica_eV": -1.021, "slab_gap_eV": 4.03, "highest_filled_state_shares": {"Si": 0.0, "O": 0.92, "Hf": 0.03, "Be": 0.05}, "lowest_empty_state_shares": {"Si": 0.0, "O": 0.38, "Hf": 0.59, "Be": 0.02}, "threshold_shift_V": -0.831, "largest_force_left_eV_per_angstrom": 0.109, "dopants": {"Be": {"effective_coordination_number": 3.15, "oxygen_bond_angstrom": 1.567, "share_of_its_oxygens_on_Si": 0.26, "share_of_its_oxygens_on_Hf": 0.84}}, "Si_O_Si_bridges": 42, "oxygens_on_one_Si": 12, "O_O_bonds": 0}, "structure_from_the_learned_potentials": {"cell_angstrom": [10.5, 10.5, 28.0], "elements": "Si O O O O O O Si O Si O O Si O Si Si O O O O O O O Si O Si Si Si O Si O O Si O Si O O O Si Si O O O O O O Si Si O O O O O O Si Si O O O O O Si Si O O O O Si O Si O Si Hf O O Hf O O Hf Hf Hf O O Hf O O Hf O O O O O O Hf Hf O O Hf O O O O O O O O Hf O O Hf O O Hf Hf O O Hf O O O O O O Hf O Hf O O O Hf O O O Hf Hf Hf Hf O O O O O Hf Hf O O Be Be O O Be O Be Be O Be O O Be Be Be O O O O Be Be Be", "tags": "111010101010111010011001010101100011111010010110000111001101001101000001211112221112221121212212111211121112221221221211222121111212212121212222111111111111111111111111", "positions_angstrom": [[9.346, 4.402, 11.039], [1.756, 1.536, 11.548], [6.563, 2.943, 12.307], [4.388, 4.452, 6.027], [7.237, 7.614, 13.854], [7.135, 4.186, 5.96], [10.041, 2.949, 11.447], [8.097, 5.47, 6.336], [4.976, 3.75, 10.503], [2.338, 1.19, 5.772], [6.372, 1.587, 9.773], [5.652, 2.505, 7.405], [5.447, 7.116, 9.525], [6.926, 6.492, 9.846], [3.514, 5.698, 16.526], [0.326, 8.301, 8.397], [9.932, 0.495, 10.528], [5.387, 7.601, 8.005], [7.51, 8.94, 6.938], [4.582, 1.37, 11.679], [2.515, 4.644, 11.042], [2.685, 3.723, 7.74], [7.8, 0.941, 7.529], [0.379, 1.8, 10.687], [9.202, 10.196, 5.383], [5.706, 2.401, 11.059], [0.176, 9.542, 5.714], [4.074, 5.026, 10.846], [9.549, 5.746, 5.635], [3.198, 1.032, 10.941], [8.472, 9.097, 11.839], [5.148, 8.707, 5.743], [6.307, 1.23, 8.176], [0.181, 9.492, 7.329], [2.004, 8.723, 10.838], [4.626, 5.912, 12.175], [9.606, 8.546, 9.465], [4.189, 6.087, 9.642], [7.367, 5.157, 9.048], [5.132, 10.328, 5.999], [8.812, 4.754, 12.534], [1.743, 5.409, 5.799], [5.978, 4.854, 8.241], [2.739, 7.547, 11.676], [0.517, 6.892, 7.606], [3.37, 1.741, 9.486], [8.266, 8.858, 13.454], [0.481, 6.482, 6.032], [0.49, 7.967, 5.247], [2.345, 2.781, 5.314], [3.814, 0.568, 5.454], [5.2, 8.135, 10.774], [1.693, 8.392, 9.287], [5.448, 8.634, 15.66], [2.765, 4.144, 6.169], [6.256, 7.944, 6.674], [8.048, 4.13, 10.094], [9.669, 8.67, 14.146], [8.501, 5.274, 7.911], [3.044, 9.945, 10.856], [6.557, 0.323, 5.337], [7.849, 10.387, 6.267], [4.346, 7.553, 12.044], [0.602, 8.982, 11.59], [1.267, 0.123, 5.142], [0.856, 2.442, 9.282], [5.297, 0.058, 7.625], [2.272, 2.344, 8.485], [1.971, 1.234, 7.355], [5.749, 4.013, 6.851], [7.004, 6.656, 6.056], [9.712, 9.401, 10.853], [9.979, 2.181, 22.423], [2.123, 0.402, 19.232], [5.779, 2.032, 14.75], [7.656, 1.372, 15.13], [7.228, 0.395, 19.119], [3.581, 3.93, 22.849], [2.138, 7.428, 21.328], [4.729, 5.678, 22.415], [10.215, 3.936, 13.946], [6.799, 4.897, 14.018], [1.642, 7.37, 19.183], [9.977, 5.68, 22.431], [5.979, 5.679, 20.831], [6.021, 0.428, 22.797], [0.77, 2.202, 18.668], [1.907, 3.844, 19.277], [8.829, 7.431, 22.858], [10.453, 0.335, 15.472], [8.832, 0.437, 22.857], [10.281, 8.758, 17.13], [8.83, 3.929, 22.853], [4.728, 9.176, 22.421], [1.061, 9.196, 18.572], [0.728, 9.174, 20.846], [8.255, 0.294, 16.653], [5.105, 3.846, 14.134], [2.013, 1.776, 17.09], [0.772, 3.932, 22.796], [6.925, 4.139, 19.077], [7.247, 6.175, 16.271], [9.613, 4.729, 15.59], [3.256, 9.177, 21.034], [10.265, 0.458, 18.293], [7.263, 10.061, 14.022], [0.846, 5.513, 18.638], [8.508, 2.182, 21.034], [0.772, 0.43, 22.796], [7.394, 7.43, 21.324], [8.586, 2.664, 14.006], [3.58, 7.428, 22.848], [9.98, 9.18, 22.433], [6.091, 7.629, 17.389], [8.507, 9.182, 21.047], [3.253, 5.679, 21.032], [8.449, 4.65, 17.145], [0.735, 2.179, 20.84], [3.565, 3.481, 13.091], [4.793, 0.788, 19.403], [0.727, 5.683, 20.844], [3.259, 2.177, 21.039], [6.022, 3.935, 22.796], [6.3, 2.177, 18.619], [3.581, 0.426, 22.852], [3.655, 0.366, 17.85], [4.928, 1.903, 17.211], [1.152, 2.635, 14.228], [9.535, 6.303, 17.975], [7.395, 0.432, 21.329], [10.023, 3.733, 18.231], [8.506, 5.682, 21.043], [6.02, 7.425, 22.792], [3.429, 8.766, 15.219], [7.392, 3.932, 21.324], [1.754, 1.119, 15.218], [4.728, 2.179, 22.428], [7.872, 8.589, 17.662], [5.982, 2.185, 20.845], [3.226, 6.865, 15.411], [0.771, 7.431, 22.806], [5.982, 9.175, 20.839], [2.143, 3.928, 21.323], [2.144, 0.428, 21.325], [4.626, 8.454, 13.358], [5.059, 9.25, 18.15], [9.789, 10.375, 16.846], [5.586, 9.929, 19.434], [3.753, 0.451, 15.547], [4.199, 4.444, 15.737], [7.817, 10.075, 17.916], [2.508, 9.286, 17.113], [7.612, 3.851, 13.077], [2.348, 4.135, 12.59], [6.845, 6.965, 19.147], [9.158, 7.762, 17.51], [4.617, 6.214, 17.619], [10.426, 5.446, 10.522], [1.163, 5.404, 11.386], [7.2, 6.23, 14.696], [0.284, 9.507, 14.63], [1.1, 5.003, 12.907], [1.817, 9.665, 14.335], [2.051, 5.388, 17.12], [7.482, 2.796, 16.878], [4.802, 1.515, 15.758], [6.044, 8.691, 14.231], [6.27, 5.582, 19.341]]}, "structure_after_r2SCAN": {"cell_angstrom": [10.5, 10.5, 28.0], "elements": "Si O O O O O O Si O Si O O Si O Si Si O O O O O O O Si O Si Si Si O Si O O Si O Si O O O Si Si O O O O O O Si Si O O O O O O Si Si O O O O O Si Si O O O O Si O Si O Si Hf O O Hf O O Hf Hf Hf O O Hf O O Hf O O O O O O Hf Hf O O Hf O O O O O O O O Hf O O Hf O O Hf Hf O O Hf O O O O O O Hf O Hf O O O Hf O O O Hf Hf Hf Hf O O O O O Hf Hf O O Be Be O O Be O Be Be O Be O O Be Be Be O O O O Be Be Be", "tags": "111010101010111010011001010101100011111010010110000111001101001101000001211112221112221121212212111211121112221221221211222121111212212121212222111111111111111111111111", "positions_angstrom": [[9.273, 4.286, 11.139], [1.733, 1.498, 11.53], [6.554, 2.733, 12.37], [4.388, 4.452, 6.027], [7.226, 7.284, 13.87], [7.135, 4.186, 5.96], [9.953, 2.799, 11.434], [8.097, 5.47, 6.336], [5.009, 3.718, 10.561], [2.338, 1.19, 5.772], [6.365, 1.553, 9.774], [5.652, 2.505, 7.405], [5.451, 7.109, 9.53], [6.941, 6.503, 9.832], [3.556, 5.264, 16.643], [0.326, 8.301, 8.397], [9.941, 0.374, 10.536], [5.387, 7.601, 8.005], [7.51, 8.94, 6.938], [4.552, 1.309, 11.668], [2.55, 4.623, 11.112], [2.685, 3.723, 7.74], [7.8, 0.941, 7.529], [0.351, 1.71, 10.663], [9.202, 10.196, 5.383], [5.693, 2.33, 11.076], [0.176, 9.542, 5.714], [4.11, 5.007, 10.878], [9.549, 5.746, 5.635], [3.171, 0.998, 10.921], [8.501, 8.922, 11.895], [5.148, 8.707, 5.743], [6.307, 1.23, 8.176], [0.181, 9.492, 7.329], [2.015, 8.668, 10.844], [4.678, 5.889, 12.168], [9.606, 8.474, 9.472], [4.214, 6.053, 9.654], [7.37, 5.153, 9.057], [5.132, 10.328, 5.999], [8.774, 4.508, 12.671], [1.743, 5.409, 5.799], [5.978, 4.854, 8.241], [2.782, 7.53, 11.697], [0.517, 6.892, 7.606], [3.367, 1.743, 9.486], [8.274, 8.525, 13.489], [0.481, 6.482, 6.032], [0.49, 7.967, 5.247], [2.345, 2.781, 5.314], [3.814, 0.568, 5.454], [5.212, 8.124, 10.791], [1.692, 8.373, 9.288], [5.484, 8.238, 15.768], [2.765, 4.144, 6.169], [6.256, 7.944, 6.674], [7.999, 4.123, 10.137], [9.674, 8.254, 14.16], [8.501, 5.274, 7.911], [3.022, 9.916, 10.831], [6.557, 0.323, 5.337], [7.849, 10.387, 6.267], [4.384, 7.51, 12.065], [0.614, 8.879, 11.613], [1.267, 0.123, 5.142], [0.844, 2.398, 9.279], [5.297, 0.058, 7.625], [2.272, 2.344, 8.485], [1.971, 1.234, 7.355], [5.749, 4.013, 6.851], [7.004, 6.656, 6.056], [9.715, 9.283, 10.89], [9.927, 1.72, 22.543], [2.079, -0.06, 19.345], [5.782, 1.567, 14.85], [7.688, 1.027, 15.267], [7.203, -0.032, 19.246], [3.529, 3.468, 22.969], [2.087, 6.967, 21.448], [4.678, 5.217, 22.536], [10.228, 3.563, 14.009], [6.754, 4.562, 14.167], [1.604, 6.922, 19.3], [9.925, 5.219, 22.551], [5.927, 5.218, 20.951], [5.969, -0.033, 22.917], [0.716, 1.751, 18.79], [1.867, 3.378, 19.389], [8.778, 6.97, 22.978], [10.385, -0.078, 15.555], [8.781, -0.024, 22.977], [10.265, 8.315, 17.188], [8.778, 3.468, 22.973], [4.676, 8.714, 22.541], [1.034, 8.739, 18.652], [0.677, 8.712, 20.966], [8.2, -0.15, 16.763], [5.142, 3.414, 14.247], [1.959, 1.339, 17.212], [0.72, 3.47, 22.916], [6.879, 3.674, 19.202], [7.322, 5.857, 16.34], [9.641, 4.285, 15.693], [3.205, 8.716, 21.154], [10.218, 0.0, 18.382], [7.285, 9.704, 14.129], [0.849, 5.064, 18.748], [8.456, 1.72, 21.154], [0.721, -0.031, 22.916], [7.342, 6.969, 21.444], [8.558, 2.329, 14.07], [3.529, 6.967, 22.968], [9.928, 8.718, 22.553], [6.113, 7.211, 17.518], [8.455, 8.721, 21.167], [3.201, 5.218, 21.152], [8.461, 4.256, 17.227], [0.684, 1.718, 20.96], [3.61, 3.378, 13.15], [4.751, 0.326, 19.535], [0.675, 5.222, 20.964], [3.208, 1.716, 21.159], [5.97, 3.474, 22.916], [6.268, 1.726, 18.754], [3.53, -0.035, 22.972], [3.623, -0.072, 17.973], [4.927, 1.447, 17.33], [1.113, 2.212, 14.334], [9.543, 5.867, 18.078], [7.343, -0.03, 21.449], [9.997, 3.291, 18.321], [8.454, 5.22, 21.163], [5.969, 6.964, 22.912], [3.456, 8.366, 15.313], [7.34, 3.47, 21.444], [1.701, 0.697, 15.343], [4.676, 1.717, 22.548], [7.89, 8.171, 17.879], [5.93, 1.724, 20.966], [3.291, 6.459, 15.546], [0.719, 6.97, 22.926], [5.93, 8.713, 20.959], [2.091, 3.467, 21.443], [2.092, -0.034, 21.445], [4.659, 8.303, 13.448], [5.034, 8.8, 18.27], [9.745, 9.92, 16.932], [5.531, 9.464, 19.562], [3.72, 0.048, 15.664], [4.222, 3.994, 15.86], [7.831, 9.664, 18.068], [2.502, 8.846, 17.227], [7.607, 3.568, 13.199], [2.418, 4.036, 12.63], [6.837, 6.484, 19.261], [9.145, 7.319, 17.609], [4.671, 5.751, 17.737], [10.37, 5.339, 10.672], [1.12, 5.217, 11.494], [7.201, 5.924, 14.766], [0.26, 9.077, 14.736], [1.078, 4.695, 12.98], [1.793, 9.232, 14.484], [2.089, 4.969, 17.248], [7.483, 2.388, 16.958], [4.807, 1.073, 15.874], [6.088, 8.411, 14.347], [6.238, 5.119, 19.461]]}, "run_times": ["melt and quench of 2 cells with the learned potential PET-MAD, 64 runs (168 atoms): 2,757 to 4,748 s each on 4 vCPUs (AMD EPYC, Intel Xeon).", "r²SCAN relaxation, 128 runs (168 atoms): 110 to 756 s each on 16 vCPUs (AMD EPYC, Intel Xeon).", "HSE06 single point, 4 runs (168 atoms): 396 to 638 s each on 16 vCPUs (AMD EPYC, Intel Xeon)."]}